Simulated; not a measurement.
{"series": "CH2CHCCH* → CHCHCCH* + H*, on the clean faces of conductors", "what_changes": "the face", "about": "These values are gathered from the members' own records, and the series may have further members that aren't given here. A pair of members is compared in the methods that have both. The methods disagree on it if two put it in opposite orders, each by more than any stated margin, and it's otherwise too close to tell if one is within that margin. Signs are counted likewise. A percentage is null where the mean size is within the margin. Agreement between methods doesn't show that they're right.", "quantities": [{"quantity": "the reaction's energy, in eV", "methods_and_checks": ["Plane-wave PAW DFT. rev-vdW-DF2 made the structures and vibrations, from starts that learned potentials proposed, and r²SCAN+rVV10, optB88-vdW and RPBE are single points on those structures. optB88-vdW is close kin to rev-vdW-DF2, so their agreement shows little, and RPBE has no dispersion, so it binds large fragments too weakly. A star marks what is adsorbed. Each fragment is alone in its cell on a clean face, where a film that grows is crowded and rough. Energies are electronic, with no zero-point energy unless they say so. Against 9 binding energies of H, O and small molecules on Ru, Rh and Ir, derived from measurements, the mean absolute error was 0.33 eV (29% of the mean size) in rev-vdW-DF2, 0.49 (43%) in r²SCAN+rVV10, 0.33 (29%) in optB88-vdW and 0.29 (25%) in RPBE. In rev-vdW-DF2, all of them were too strong. RPBE's error is mostly that of NH₃ and two alkanes, which it binds too weakly or not at all. In rev-vdW-DF2, 7 differences between them of over 0.2 eV (0.61 on average) were 25% off, and 100% had the right sign. So rev-vdW-DF2 missed our pass mark (0.2 eV and 25%, with differences under 50% off and 85% right in sign). Trends between faces are barely tested. No measured case had a halogen, a precursor or a large ligand, or was on Mo or a compound."], "members": [{"member": "CoSi₂(110)", "rev-vdW-DF2": -0.1, "r²SCAN+rVV10": -0.31, "optB88-vdW": -0.03, "RPBE": 0.02}, {"member": "Cu(111)", "rev-vdW-DF2": 0.57, "r²SCAN+rVV10": 0.33, "optB88-vdW": 0.69, "RPBE": 0.86}, {"member": "Ir(100)", "rev-vdW-DF2": -0.31, "r²SCAN+rVV10": -0.42, "optB88-vdW": -0.23, "RPBE": -0.21}, {"member": "Ir(211)", "rev-vdW-DF2": -0.2, "r²SCAN+rVV10": -0.32, "optB88-vdW": -0.12, "RPBE": -0.05}, {"member": "IrSi(011)", "rev-vdW-DF2": 0.11, "r²SCAN+rVV10": -0.02, "optB88-vdW": 0.08, "RPBE": 0.11}, {"member": "Mo(110)", "rev-vdW-DF2": -0.33, "r²SCAN+rVV10": -0.38, "optB88-vdW": -0.33, "RPBE": -0.28}, {"member": "NiAl(100)", "rev-vdW-DF2": 0.05, "r²SCAN+rVV10": 0.12, "optB88-vdW": -0.01, "RPBE": 0.08}, {"member": "NiSi(010)", "rev-vdW-DF2": 0.12, "r²SCAN+rVV10": -0.01, "optB88-vdW": 0.04, "RPBE": 0.04}, {"member": "Rh(100)", "rev-vdW-DF2": -0.12, "r²SCAN+rVV10": -0.18, "optB88-vdW": -0.07, "RPBE": -0.03}, {"member": "Rh(211)", "rev-vdW-DF2": -0.03, "r²SCAN+rVV10": -0.13, "optB88-vdW": 0.04, "RPBE": 0.07}, {"member": "Ru(10-11)", "rev-vdW-DF2": -0.42, "r²SCAN+rVV10": -0.52, "optB88-vdW": -0.35, "RPBE": -0.36}, {"member": "Ru(10-15)", "rev-vdW-DF2": -0.2, "r²SCAN+rVV10": -0.3, "optB88-vdW": -0.1, "RPBE": -0.07}, {"member": "hexagonal MoSi₂(10-11)", "rev-vdW-DF2": 0.11, "r²SCAN+rVV10": 0.02, "optB88-vdW": 0.1, "RPBE": 0.26}, {"member": "tetragonal MoSi₂(110)", "rev-vdW-DF2": 0.16, "r²SCAN+rVV10": 0.18, "optB88-vdW": 0.17, "RPBE": 0.28}, {"member": "θ-CuAl₂(001)", "rev-vdW-DF2": 0.48, "r²SCAN+rVV10": 0.49, "optB88-vdW": 0.41, "RPBE": 0.45}], "agreement": {"margin": 0.05, "all methods but RPBE": {"on_each_member's_sign": {"agree": 9, "disagree": 0, "too_close_to_tell": 6}, "on_each_pair's_order": {"agree": 82, "disagree": 4, "too_close_to_tell": 19}}, "all methods": {"on_each_member's_sign": {"agree": 7, "disagree": 1, "too_close_to_tell": 7}, "on_each_pair's_order": {"agree": 80, "disagree": 4, "too_close_to_tell": 21}}, "r²SCAN+rVV10 against rev-vdW-DF2": {"on_each_member's_sign": {"agree": 10, "disagree": 0, "too_close_to_tell": 5}, "on_each_pair's_order": {"agree": 89, "disagree": 4, "too_close_to_tell": 12}, "mean_difference": -0.0893, "mean_absolute_difference_as_percent_of_the_mean_size": 46.5, "mean_absolute_difference_in_changes_between_members_as_percent_of_their_mean_size": 28.2}, "optB88-vdW against rev-vdW-DF2": {"on_each_member's_sign": {"agree": 11, "disagree": 0, "too_close_to_tell": 4}, "on_each_pair's_order": {"agree": 88, "disagree": 0, "too_close_to_tell": 17}, "mean_difference": 0.0267, "mean_absolute_difference_as_percent_of_the_mean_size": 27.2, "mean_absolute_difference_in_changes_between_members_as_percent_of_their_mean_size": 23.6}, "RPBE against rev-vdW-DF2": {"on_each_member's_sign": {"agree": 9, "disagree": 0, "too_close_to_tell": 6}, "on_each_pair's_order": {"agree": 87, "disagree": 0, "too_close_to_tell": 18}, "mean_difference": 0.0853, "mean_absolute_difference_as_percent_of_the_mean_size": 45.3, "mean_absolute_difference_in_changes_between_members_as_percent_of_their_mean_size": 30.4}}}, {"quantity": "the barrier, as the rise from the reactants to the highest of them, the top and the products, in eV", "methods_and_checks": ["Plane-wave PAW DFT. rev-vdW-DF2 made the structures and vibrations, from starts that learned potentials proposed, and r²SCAN+rVV10, optB88-vdW and RPBE are single points on those structures. optB88-vdW is close kin to rev-vdW-DF2, so their agreement shows little, and RPBE has no dispersion, so it binds large fragments too weakly. A star marks what is adsorbed. Each fragment is alone in its cell on a clean face, where a film that grows is crowded and rough. Energies are electronic, with no zero-point energy unless they say so. Against 15 barriers of small molecules on Ru, Rh, Ir and NiAl, derived from measurements (three are those of functionals that match molecular beams, one of them RPBE), the mean absolute error was 0.41 eV (46% of the mean size) in rev-vdW-DF2, 0.50 (55%) in r²SCAN+rVV10, 0.35 (39%) in optB88-vdW and 0.16 (18%) in RPBE. On average rev-vdW-DF2 put the 7 from the gas 0.56 eV (77%) too low, the 5 splittings on the surface 0.29 eV (31%) too low and the 3 recombinations 0.28 eV (22%) too high. In rev-vdW-DF2, 29 differences between them of over 0.2 eV (0.87 on average) were 58% off, and 86% had the right sign. So rev-vdW-DF2 missed our pass mark (0.2 eV and 25%, with differences under 50% off and 85% right in sign). RPBE met it. Trends between faces are barely tested. No measured case had a halogen, a precursor or a large ligand, or was on Mo or a silicide."], "members": [{"member": "CoSi₂(110)", "rev-vdW-DF2": 0.71, "r²SCAN+rVV10": 0.63, "optB88-vdW": 0.83, "RPBE": 0.73}, {"member": "Cu(111)", "rev-vdW-DF2": 1.28, "r²SCAN+rVV10": 1.14, "optB88-vdW": 1.41, "RPBE": 1.58}, {"member": "Ir(100)", "rev-vdW-DF2": 0.3, "r²SCAN+rVV10": 0.24, "optB88-vdW": 0.38, "RPBE": 0.38}, {"member": "Ir(211)", "rev-vdW-DF2": 0.67, "r²SCAN+rVV10": 0.63, "optB88-vdW": 0.74, "RPBE": 0.67}, {"member": "IrSi(011)", "rev-vdW-DF2": 0.72, "r²SCAN+rVV10": 0.71, "optB88-vdW": 0.73, "RPBE": 0.78}, {"member": "Mo(110)", "rev-vdW-DF2": 0.51, "r²SCAN+rVV10": 0.54, "optB88-vdW": 0.54, "RPBE": 0.55}, {"member": "NiAl(100)", "rev-vdW-DF2": 1.17, "r²SCAN+rVV10": 1.28, "optB88-vdW": 1.15, "RPBE": 1.24}, {"member": "NiSi(010)", "rev-vdW-DF2": 0.99, "r²SCAN+rVV10": 1.01, "optB88-vdW": 0.98, "RPBE": 0.99}, {"member": "Rh(100)", "rev-vdW-DF2": 0.36, "r²SCAN+rVV10": 0.34, "optB88-vdW": 0.43, "RPBE": 0.44}, {"member": "Rh(211)", "rev-vdW-DF2": 0.56, "r²SCAN+rVV10": 0.59, "optB88-vdW": 0.59, "RPBE": 0.52}, {"member": "Ru(10-11)", "rev-vdW-DF2": 0.29, "r²SCAN+rVV10": 0.26, "optB88-vdW": 0.33, "RPBE": 0.32}, {"member": "Ru(10-15)", "rev-vdW-DF2": 0.49, "r²SCAN+rVV10": 0.5, "optB88-vdW": 0.56, "RPBE": 0.56}, {"member": "hexagonal MoSi₂(10-11)", "rev-vdW-DF2": 1.14, "r²SCAN+rVV10": 1.16, "optB88-vdW": 1.2, "RPBE": 1.29}, {"member": "tetragonal MoSi₂(110)", "rev-vdW-DF2": 0.62, "r²SCAN+rVV10": 0.69, "optB88-vdW": 0.67, "RPBE": 0.68}, {"member": "θ-CuAl₂(001)", "rev-vdW-DF2": 0.94, "r²SCAN+rVV10": 0.96, "optB88-vdW": 0.94, "RPBE": 0.97}], "agreement": {"margin": 0.05, "all methods but RPBE": {"on_each_member's_sign": {"agree": 15, "disagree": 0}, "on_each_pair's_order": {"agree": 88, "disagree": 4, "too_close_to_tell": 13}}, "all methods": {"on_each_member's_sign": {"agree": 15, "disagree": 0}, "on_each_pair's_order": {"agree": 88, "disagree": 4, "too_close_to_tell": 13}}, "r²SCAN+rVV10 against rev-vdW-DF2": {"on_each_member's_sign": {"agree": 15, "disagree": 0}, "on_each_pair's_order": {"agree": 90, "disagree": 2, "too_close_to_tell": 13}, "mean_difference": -0.00467, "mean_absolute_difference_as_percent_of_the_mean_size": 6.4, "mean_absolute_difference_in_changes_between_members_as_percent_of_their_mean_size": 18.4}, "optB88-vdW against rev-vdW-DF2": {"on_each_member's_sign": {"agree": 15, "disagree": 0}, "on_each_pair's_order": {"agree": 94, "disagree": 0, "too_close_to_tell": 11}, "mean_difference": 0.0487, "mean_absolute_difference_as_percent_of_the_mean_size": 7.3, "mean_absolute_difference_in_changes_between_members_as_percent_of_their_mean_size": 13.6}, "RPBE against rev-vdW-DF2": {"on_each_member's_sign": {"agree": 15, "disagree": 0}, "on_each_pair's_order": {"agree": 94, "disagree": 0, "too_close_to_tell": 11}, "mean_difference": 0.0633, "mean_absolute_difference_as_percent_of_the_mean_size": 9.6, "mean_absolute_difference_in_changes_between_members_as_percent_of_their_mean_size": 21.0}}}]}